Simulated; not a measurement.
{"formula": "Sm3Ir", "space_group": "Pnma", "property": "electron–phonon coupling and superconductivity", "method": {"name": "An attempt at harmonic phonons and their coupling to the electrons by linear response in r²SCAN, without spin–orbit coupling", "program": "our DFT code", "known_error": "In our tests, several metals that have been made had an imaginary phonon in PBEsol, and of the 48 that didn't, three had one in r²SCAN."}, "notes": ["The run wasn't on the structure given, but on the one to which it relaxes again in r²SCAN without moments.", "The remaining notes are on the crystal's structure and ground state.", "Sm is calculated as trivalent, with its 4f electrons held in the core, so their moment and levels are left out. Its PAW file is pslibrary's, regenerated with an added f projector that was set by agreement with VASP.", "The ground state's values with spin–orbit coupling are our DFT code's without it, plus the changes that VASP finds in r²SCAN, since our DFT code can't add it with our PAW files that hold 4f electrons in the core."], "caution": "The crystal's structure or ground state is in some doubt; see the notes after the results.", "values": {"electron_phonon_coupling_lambda": null, "superconducting_temperature_without_4f_moments_K": null}, "structure": {"cell": {"a": 7.28, "b": 9.674, "c": 6.478}, "sites": [["Sm", "4c", 0.0377, 0.25, 0.1402], ["Sm", "8d", 0.1724, 0.0655, 0.6755], ["Ir", "4c", 0.3815, 0.25, 0.9454]], "relaxed_in": "r²SCAN", "starting_structure": "a calculated one from the Materials Project"}, "ground_state": {"method": "r²SCAN", "program": "our DFT code", "energy_above_hull_meV_per_atom": 0, "magnetic_order_without_4f_moments": "ferromagnetic", "kind_of_order_is_decided_in_this_method": false}, "notes_on_the_results": {"notes": ["No value is given. The ground state has moments, which a run in PBEsol didn't keep, and this calculation is of the crystal without them.", "Its phonons are real at the calculated wavevectors but come out imaginary between them, as they do in a crystal that is nearly unstable, or on a mesh that is too coarse. One such is 0.8i meV, which may be a real instability or the interpolation's fault. There were 2 runs, in which the phonons' mesh, the k-points and the Fermi surface's mesh stood for supercells of the following widths. At 12, 36 and 97 Å, some phonons came out imaginary between the calculated wavevectors. At 16, 32 and 97 Å, the same happened. No larger mesh was tried, by our limits on a calculation's memory and time.", "The remaining notes are on the crystal's structure and ground state.", "DFT often gives a metal weak moments, outside its 4f shells, that the real one lacks, so this one's may not be real. In the real crystal, ordered 4f spins can induce such weak moments, and set their order."]}, "run_times": {"this_property": ["Our DFT code, r²SCAN single point (16 atoms, 24 k-points): 20 s on 4 vCPUs (Intel Xeon).", "Our DFT code, r²SCAN single point (16 atoms, 200 k-points): 24 s on 16 vCPUs (Intel Xeon).", "Our DFT code, r²SCAN relaxation (16 atoms, 90 k-points, 5 steps): 31 s on 16 vCPUs (Intel Xeon).", "Our DFT code, r²SCAN DFPT electron–phonon coupling with its ground state, Boltzmann resistivity and Eliashberg equations, completed despite an imaginary phonon, 2 runs (16 atoms): 1.8 h (64 k-points, 8-point q-mesh, 1,728-point fine k- and q-mesh) and 4.1 h (108 k-points, 4-point q-mesh, 2,048-point fine k- and q-mesh) on 60 vCPUs (Intel Xeon).", "Together these used 352 vCPU-hours."]}}